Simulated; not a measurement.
{"formula": "UNi4In", "space_group": "F-43m", "property": "a calculation that gave no result", "of": {"calculation": "harmonic phonons", "settings": {"functional": "r2SCAN", "listed": true, "wide": true}}, "method": {"name": "harmonic phonons, for the crystal as relaxed in r²SCAN", "program": "dft"}, "notes": ["The remaining notes are on the crystal's structure and ground state.", "A partly filled 5f shell has several states in r²SCAN, and a calculation can end in one that is up to 0.1 eV per atom above the lowest, with another gap and another ranking of the magnetic orders. In our tests, r²SCAN's volumes for metals with moments on uranium ran from 4% too small to 7% too large.", "DFT can miss strong correlation in the 5f bands of uranium, so the real states at the Fermi level may be quite different.", "r²SCAN can give a metal moments that are too large, or that the real one lacks, and can choose the wrong order."], "caution": "The crystal's structure or ground state is in some doubt; see the notes after the results.", "structure": {"cell": {"a": 7.005}, "sites": [["U", "4a", 0, 0, 0], ["Ni", "16e", 0.6238, 0.6238, 0.6238], ["In", "4c", 0.25, 0.25, 0.25]], "relaxed_in": "r²SCAN", "starting_structure": "a calculated one from the Materials Project"}, "ground_state": {"method": "r²SCAN", "program": "dft", "energy_above_hull_meV_per_atom": 1, "magnetic_order": "antiferromagnetic", "kind_of_order_is_decided_in_this_method": false}, "notes_on_the_results": {"notes": ["It was stopped before it finished.", "The remaining notes are on the crystal's structure and ground state.", "The ground state's moments on uranium are the spins alone, without the orbital moments that spin–orbit coupling brings. The real moments on uranium, and their order, may be quite different, and in many such metals they vanish.", "The magnetic order is undecided, since the lowest states are too close to rank with confidence.", "In its magnetic order, a distortion strains the crystal by up to 0.4%, which is averaged out in the structure that is given."]}, "run_times": {"this_calculation": ["r²SCAN single point, 25 runs (spin-polarised): from 63 s (12 atoms, 512 k-points) to 34 min (24 atoms, 256 k-points) on 16 vCPUs, summing to 7.7 h.", "r²SCAN single point, 10 runs (spin-polarised): from 20 min (12 atoms, 512 k-points) to 98 min (48 atoms, 128 k-points) on 32 vCPUs (Intel Xeon), summing to 11 h.", "r²SCAN single point, with its SCF unconverged, 16 runs (spin-polarised): from 31 min (12 atoms, 512 k-points) to 2.7 h (24 atoms, 256 k-points) on 16 vCPUs, summing to 25 h.", "r²SCAN single point, with its SCF unconverged, 9 runs (48 atoms, 128 k-points, spin-polarised): 2.3 to 3.4 h each on 32 vCPUs (Intel Xeon), summing to 25 h.", "Together these used 1681 vCPU-hours."]}}